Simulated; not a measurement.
{"title": "Zn dissolved in CoSi₂", "series": ["Guests in CoSi₂, between the sites", "Guests in CoSi₂, on the Co site", "Guests in CoSi₂, on the Si site", "Zn in silicides, between the sites", "Zn in silicides, on a metal's site", "Zn in silicides, on a non-metal's site"], "method": "Plane-wave PAW DFT in our DFT code, in a neutral periodic cell of the ideal crystal, of fixed size, at 0 K, with no zero-point energy or spin–orbit coupling. The learned potential PET-OMat-S 1.0 proposed starting structures, and gives none of the values. r²SCAN relaxed them with quicker settings: a 2×2×2 k-mesh, a smearing of 0.2 eV, coarser grids, larger cores for a host's late metals, and plane waves that fade out around 390 eV. r²SCAN's energies are single points at those structures, on a 5×5×5 mesh (interpolated from a coarser one) with that cutoff at 510 eV and a search for lower electronic and magnetic states, and are extrapolated from a smearing of 0.1 eV to none. PBEsol, RPBE and optB86b-vdW gave single points on the coarse mesh, with spin only where r²SCAN has moments and with those structures stretched to each one's own lattice, and take r²SCAN's correction for the mesh.", "definitions": "A solution energy is that of putting one guest atom in the crystal, and is positive where that costs energy. The guest comes from hexagonal close-packed Zn. A removed host atom goes to a reservoir at either of two limits. Each is where the host meets that pure element (hexagonal close-packed Co; diamond-cubic Si) or, if that comes first, where the other element's vacancies cost nothing. Each method has its own limits, which are named as in r²SCAN. These are outer bounds, which ignore antisites, the host's other compounds and any that the guest would form. A relaxation volume is by how much the defect would swell a free crystal, from the cell's pressure. The strain energy is roughly what that swelling would take off the solution energy, and hasn't been taken off. A route's highest saddle includes the making of any vacancy, and so is its activation energy in equilibrium, along its easiest direction. Routes and sites that aren't listed aren't compared, and may be lower.", "known_errors": "These solution energies haven't been checked against measurements. Interstitials' barriers in compounds haven't been checked against measurements. In compounds, activation energies were on average 51% off the measured ones, and 9 of 10 were too high. That misses our mark for the values. In tests, a final mesh 1.6 times as dense moved 9 solution energies by 0.03 eV on average (0.9% of their size, and 0.06 eV at most). Cells of twice the size moved 15 solution energies by 0.05 eV on average (1.4% of their size, and 0.19 eV at most). VASP in our DFT code's place moved 9 solution energies by 0.01 eV on average (0.3% of their size, and 0.03 eV at most).", "doubts": ["Some of these results are doubtful; see the notes after them."], "host": {"name": "CoSi₂", "structure": "fluorite", "space_group": "Fm-3m (225)", "r²SCAN lattice constants, Å": [5.316, 5.316, 5.316], "r²SCAN bulk modulus, GPa": 197, "supercell": "192 sites, at least 15.04 Å from their images", "formation energy, eV per atom": {"r²SCAN": -0.41, "PBEsol": -0.58, "RPBE": -0.41, "optB86b-vdW": -0.45}, "r²SCAN mean Bader charges, e": {"Co": -1.16, "Si": 0.58}, "r²SCAN chemical potentials, in eV from the pure elements'": {"Co-rich": {"Co": 0.0, "Si": -0.62}, "Si-rich": {"Co": -1.23, "Si": 0.0}}}, "sites": {"on the Co site": {"solution energy, eV": {"against pure Co": {"r²SCAN": 2.0, "PBEsol": 2.26, "RPBE": 2.17, "optB86b-vdW": 2.23}, "Co-rich": {"r²SCAN": 2.0, "PBEsol": 2.26, "RPBE": 2.17, "optB86b-vdW": 2.23}, "Si-rich": {"r²SCAN": 0.77, "PBEsol": 0.52, "RPBE": 0.94, "optB86b-vdW": 0.89}}, "agreement": "r²SCAN, PBEsol, RPBE and optB86b-vdW put its value against pure Co from 2.00 to 2.26 eV, a spread of 13% of r²SCAN's value.", "in r²SCAN": {"guest's nearest atoms' distances, Å": {"Si": [2.44, 2.44, 2.44, 2.44, 2.44, 2.44, 2.44, 2.44]}, "guest's Bader charge, e": -0.5, "guest's Bader volume, Å³": 13.8, "guest's moment, μB": 0.0, "relaxation volume, Å³": 6.9, "those distances in the perfect crystal, Å": {"Si": [2.3, 2.3, 2.3, 2.3, 2.3, 2.3, 2.3, 2.3]}, "guest's distance from the site, Å": 0.0, "largest move of a host atom, Å": 0.14, "strain energy of the fixed cell, eV": 0.01, "atoms around the guest (x y z from it, Å)": "Si -1.41 -1.40 1.41; Si 1.41 -1.41 1.41; Si 1.41 -1.40 -1.41; Si 1.40 1.41 -1.41; Si -1.41 1.41 1.40; Si -1.41 1.41 -1.41; Si 1.41 1.41 1.41; Si -1.41 -1.41 -1.41"}}, "on the Si site": {"solution energy, eV": {"against pure Si": {"r²SCAN": 1.35, "PBEsol": 1.45, "RPBE": 1.21, "optB86b-vdW": 1.2}, "Co-rich": {"r²SCAN": 0.74, "PBEsol": 0.58, "RPBE": 0.6, "optB86b-vdW": 0.53}, "Si-rich": {"r²SCAN": 1.35, "PBEsol": 1.45, "RPBE": 1.21, "optB86b-vdW": 1.2}}, "agreement": "r²SCAN, PBEsol, RPBE and optB86b-vdW put its value against pure Si from 1.20 to 1.45 eV, a spread of 19% of r²SCAN's value.", "in r²SCAN": {"guest's nearest atoms' distances, Å": {"Co": [2.37, 2.37, 2.37, 2.37], "Si": [2.67, 2.67, 2.67, 2.68, 2.68, 2.68]}, "guest's Bader charge, e": 0.36, "guest's Bader volume, Å³": 11.7, "guest's moment, μB": 0.0, "relaxation volume, Å³": 3.2, "those distances in the perfect crystal, Å": {"Co": [2.3, 2.3, 2.3, 2.3], "Si": [2.66, 2.66, 2.66, 2.66, 2.66, 2.66]}, "guest's distance from the site, Å": 0.0, "largest move of a host atom, Å": 0.07, "strain energy of the fixed cell, eV": 0.0, "atoms around the guest (x y z from it, Å)": "Co -1.37 -1.37 -1.37; Co 1.37 1.37 -1.36; Co 1.37 -1.36 1.37; Co -1.36 1.37 1.37; Si 0.00 0.00 -2.67; Si 0.00 -2.67 0.00; Si -2.67 0.00 0.00; Si 2.68 0.00 0.00; Si 0.00 2.68 0.00; Si 0.00 0.00 2.68"}}, "added, as an interstitial": {"solution energy, eV": {"r²SCAN": 1.52, "PBEsol": 1.43, "RPBE": 1.6, "optB86b-vdW": 1.63}, "agreement": "r²SCAN, PBEsol, RPBE and optB86b-vdW put it from 1.43 to 1.63 eV, a spread of 13% of r²SCAN's value.", "in r²SCAN": {"form": "The guest is on a site of Co, 0.01 Å from its centre. An atom of Co (2.5 Å from the guest) lies off the sites, 2.37 Å from an atom of Si.", "guest's nearest atoms' distances, Å": {"Si": [2.43, 2.43, 2.43, 2.44, 2.51, 2.51, 2.52, 2.52], "Co": [2.49]}, "guest's Bader charge, e": -0.34, "guest's Bader volume, Å³": 13.2, "guest's moment, μB": 0.0, "relaxation volume, Å³": 10.4, "atoms around the guest (x y z from it, Å)": "Si -1.41 1.39 1.41; Si 1.41 1.39 -1.41; Si -1.41 1.39 -1.41; Si 1.42 1.39 1.42; Co 0.00 -2.49 0.00; Si 1.48 -1.38 -1.48; Si -1.48 -1.38 1.48; Si 1.48 -1.39 1.48; Si -1.49 -1.39 -1.49", "strain energy of the fixed cell, eV": 0.03}}}, "compared": {"Co-rich": {"lowest of these sites": {"r²SCAN": "Si site", "PBEsol": "Si site", "RPBE": "Si site", "optB86b-vdW": "Si site"}, "each route's highest saddle over the guest on its lowest site, eV": {"as an interstitial": {"r²SCAN": 3.64, "PBEsol": 3.64, "RPBE": 3.53, "optB86b-vdW": 3.71}, "by Si vacancies": {"r²SCAN": 3.04, "PBEsol": 3.01, "RPBE": 2.56, "optB86b-vdW": 2.8}}, "lowest of these routes": {"r²SCAN": "by Si vacancies", "PBEsol": "by Si vacancies", "RPBE": "by Si vacancies", "optB86b-vdW": "by Si vacancies"}}, "Si-rich": {"lowest of these sites": {"r²SCAN": "Co site", "PBEsol": "Co site", "RPBE": "Co site", "optB86b-vdW": "Co site"}, "each route's highest saddle over the guest on its lowest site, eV": {"as an interstitial": {"r²SCAN": 3.61, "PBEsol": 3.7, "RPBE": 3.19, "optB86b-vdW": 3.35}, "by Si vacancies": {"r²SCAN": 4.25, "PBEsol": 4.8, "RPBE": 3.46, "optB86b-vdW": 3.78}}, "lowest of these routes": {"r²SCAN": "as an interstitial", "PBEsol": "as an interstitial", "RPBE": "as an interstitial", "optB86b-vdW": "as an interstitial"}}}, "notes_on_the_results": {"doubts": ["The route by Si vacancies has doubts, which its own record lists."]}, "run_times": ["r²SCAN relaxation of the perfect supercell, in our DFT code (192 atoms): 121 s on 16 vCPUs (AMD EPYC).", "r²SCAN single points at the full cutoff, on the fine mesh with a search for lower electronic states, and on the coarse mesh, in our DFT code, 3 runs (192 atoms): 898 to 3,318 s each on 32 vCPUs (AMD EPYC, Intel Xeon).", "single points in PBEsol, RPBE, optB86b-vdW, in our DFT code, 3 runs (192 atoms): 211 to 597 s each on 8 vCPUs (AMD EPYC, Intel Xeon).", "relaxations of a reference crystal or molecule in each functional, in our DFT code, 8 runs (2 to 8 atoms): 6 to 29 s each on 8 vCPUs (AMD EPYC).", "a search for single sites' forms with the learned potential PET-OMat-S 1.0, which only proposes structures, 2 runs (192 atoms): 57 to 80 s each on 4 vCPUs (AMD EPYC).", "r²SCAN relaxations of one site, in our DFT code, 2 runs (192 atoms): 299 to 361 s each on 8 vCPUs (Intel Xeon).", "a search for forms and paths with the learned potential PET-OMat-S 1.0, which only proposes structures, 2 runs (193 atoms): 2,216 to 2,337 s each on 8 vCPUs (AMD EPYC, Intel Xeon).", "a stretch of the search for the lowest path, which is many r²SCAN relaxations and elastic bands, in our DFT code, 13 runs (193 atoms): 805 to 4,339 s each on 16 vCPUs (AMD EPYC, AMD EPYC 9755, Intel Xeon).", "a stretch of the search for the lowest path, which is many r²SCAN relaxations and elastic bands, in our DFT code (193 atoms): 299 s on one H100.", "r²SCAN single points at the full cutoff, on the fine mesh with a search for lower electronic states, and on the coarse mesh, in our DFT code, 6 runs (193 atoms): 75 to 83 s each on one H100.", "single points in PBEsol, RPBE, optB86b-vdW, in our DFT code (193 atoms): 47 s on one H100."]}